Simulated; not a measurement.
{"formula": "YAlO2S", "space_group": "P4mm", "property": "lattice thermal conductivity", "of": {"temperature_K": 300}, "method": {"name": "the phonons' Boltzmann equation with three-phonon, four-phonon and isotope scattering, and wave-like tunnelling between branches, on forces from r²SCAN", "program": "The DFT code, phono3py 4.13 and FourPhonon 1.3, with our own scripts for the force constants", "known_error": "In our test of r²SCAN near 300 K on 44 crystals that are bonded in three dimensions, it lay typically 13% above single crystals' measured values and 50% above polycrystals', and one in ten was off by a factor of 2."}, "notes": ["The conductivity is a mean over directions, for the perfect lattice as it is at 0 K, whether or not that survives to this temperature.", "The force constants were fitted to the forces in 138 randomly displaced supercells, with Born charges found by perturbation theory with r²SCAN.", "The strongest bonds set the cubic forces' share, which says little of a loosely held atom.", "The carriers' medians are weighted by the heat that each mode carries, and that of the free path needn't be the product of the other two. These medians follow whichever modes still carry the heat, so more scattering can raise them.", "Branches are counted from the lowest at each wavevector.", "The phonons' mesh has 2,475 wavevectors, and a listed mode's share of the heat is that of all its equivalent wavevectors together. The modes nearest Γ also stand for the longer waves that the mesh misses, so their shares, and those of the lowest frequencies, depend on the mesh.", "Tunnelling between branches is in the conductivity, and is left out of the shares of the heat and of the medians.", "The grains' walls are taken to scatter every phonon. The values by axis within one grain include tunnelling.", "The crystal is taken as perfectly ordered, and any mixing of its elements on one kind of site, as in a solid solution, would usually lower the conductivity, and greatly if their masses differ widely.", "Wavevectors q are in the reciprocal axes of the conventional cell.", "The remaining notes are on the crystal's structure and ground state.", "The gap in r²SCAN is typically 20 to 30% too narrow, by our tests."], "structure": {"cell": {"a": 3.649, "c": 5.477}, "sites": [["Y", "1a", 0, 0, 0], ["Al", "1b", 0.5, 0.5, 0.3422], ["O", "2c", 0.5, 0, 0.2469], ["S", "1b", 0.5, 0.5, 0.7593]], "relaxed_in": "r²SCAN", "starting_structure": "a calculated one from the Open Quantum Materials Database"}, "values": {"conductivity_W_per_m_K": 24, "conductivity_by_axis_W_per_m_K": {"a": 27, "b": 27, "c": 19}, "isotopically_pure_conductivity_W_per_m_K": 24, "conductivity_in_100_nm_grains_W_per_m_K": 13, "conductivity_by_axis_within_one_100_nm_grain_W_per_m_K": {"a": 16, "b": 16, "c": 7.2}, "frequency_below_which_heat_is_carried_in_100_nm_grains_cm-1": {"50%": 135, "90%": 398}, "percent_of_heat_by_the_lowest_three_branches_in_100_nm_grains": 72, "lattice_thermal_diffusivity_mm2_per_s": 11, "isochoric_heat_capacity_MJ_per_m3_K": 2.2, "heat_carriers": {"median_free_path_nm": 70, "median_speed_km_per_s": 3.7, "median_lifetime_ps": 16, "percent_of_heat_capacity_that_carries_half_the_heat": 1.7}, "frequency_below_which_heat_is_carried_cm-1": {"50%": 93, "90%": 307}, "percent_of_heat_by_frequency_cm-1": {"0 to 50": 25, "50 to 100": 30, "100 to 150": 20, "150 to 200": 9, "200 to 250": 4, "250 to 300": 2, "300 to 350": 3, "350 to 400": 2, "400 to 450": 1, "over 450": 4}, "percent_of_heat_by_branch": {"1": 29, "2": 29, "3": 26, "4": 2, "5": 2, "6": 0, "7 to 15": 12}, "modes_that_carry_the_most_heat": [{"branch": 1, "at": "q = (1/15, 0, 0)", "equivalent_wavevectors": 4, "frequency_cm-1": 22, "speed_km_per_s": 3.7, "lifetime_ps": 410, "percent_of_heat": 4.1}, {"branch": 1, "at": "q = (1/15, 0, 1/11)", "equivalent_wavevectors": 8, "frequency_cm-1": 34, "speed_km_per_s": 4.2, "lifetime_ps": 180, "percent_of_heat": 3.7}, {"branch": 3, "at": "q = (0, 0, 1/11)", "equivalent_wavevectors": 2, "frequency_cm-1": 39, "speed_km_per_s": 6.9, "lifetime_ps": 200, "percent_of_heat": 3.0}, {"branch": 3, "at": "q = (1/15, 0, 1/11)", "equivalent_wavevectors": 8, "frequency_cm-1": 57, "speed_km_per_s": 6.9, "lifetime_ps": 41, "percent_of_heat": 2.4}, {"branch": 2, "at": "q = (1/15, 1/15, 1/11)", "equivalent_wavevectors": 8, "frequency_cm-1": 42, "speed_km_per_s": 4.2, "lifetime_ps": 99, "percent_of_heat": 1.9}, {"branch": 3, "at": "q = (1/15, 0, 0)", "equivalent_wavevectors": 4, "frequency_cm-1": 48, "speed_km_per_s": 7.7, "lifetime_ps": 43, "percent_of_heat": 1.9}, {"branch": 1, "at": "q = (0, 0, 1/11)", "equivalent_wavevectors": 2, "frequency_cm-1": 19, "speed_km_per_s": 3.4, "lifetime_ps": 490, "percent_of_heat": 1.8}, {"branch": 2, "at": "q = (0, 0, 1/11)", "equivalent_wavevectors": 2, "frequency_cm-1": 19, "speed_km_per_s": 3.4, "lifetime_ps": 490, "percent_of_heat": 1.8}], "heat_capacity_weighted_anharmonic_linewidth_percent_of_frequency": 0.98, "cubic_forces_at_classical_thermal_displacements_percent_of_harmonic": 13, "four_phonon_percent_of_heat_carrying_phonons_scattering": 4, "tunnelling_percent_of_conductivity": 1}, "ground_state": {"method": "r²SCAN", "program": "dft", "energy_above_hull_meV_per_atom": 72, "magnetic_order": "none"}, "notes_on_the_results": {"notes": ["The conductivity would be 4% higher without four-phonon scattering, and 1% lower in the relaxation-time approximation.", "Our own correction for the longest sound waves, which phono3py's mesh samples poorly, gives 10% of the conductivity.", "By the fitted force constants, the lowest optical mode at Γ is 207 cm⁻¹, moving the atoms mostly perpendicular to c, with 81% of its kinetic energy on S; and the lowest mode of the waves that double the cell, at Z, is 71 cm⁻¹, moving the atoms mostly perpendicular to c, with 60% of its kinetic energy on Y, 17% on O, 13% on Al and 11% on S. A mode can be low because its atoms are heavy, so these shares needn't show which atom is held most loosely.", "A separate calculation of its harmonic spectrum, by frozen waves, found no imaginary mode at its own wavevectors."]}, "run_times": {"this_property": ["Drawing of randomly displaced supercells: 1 s on 4 vCPUs (AMD EPYC).", "r²SCAN single point, 142 runs: from 5 s (20 atoms, 2×2×2 k-mesh) to 15 s (25 atoms, 16 k-points) on 4 vCPUs (AMD EPYC), summing to 21 min.", "r²SCAN DFPT permittivity and Born charges with their ground state (5 atoms, 150 k-points, further k-points of its own for the field's response): 10 s on 4 vCPUs (AMD EPYC).", "phono3py and FourPhonon, phonon Boltzmann transport with three-phonon scattering and randomly sampled four-phonon processes, after a fit of force constants to given forces (5 atoms, 2,475 three-phonon q-points): 3.5 min on 16 vCPUs (Intel Xeon).", "Together these used 2.3 vCPU-hours."]}}